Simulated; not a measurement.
{"formula": "Ag2BeGeS4", "space_group": "I-4", "property": "lattice thermal conductivity", "of": {"temperature_K": 600}, "method": {"name": "the phonons' Boltzmann equation with three-phonon, four-phonon and isotope scattering, and wave-like tunnelling between branches, on forces from r²SCAN", "program": "The DFT code, phono3py 4.13 and FourPhonon 1.3, with our own scripts for the force constants", "known_error": "In our tests near 300 K, some in PBEsol, crystals that were too anharmonic for this method or had imaginary modes came out at 0.3 to 4 times the measured value."}, "notes": ["The crystal is taken as perfectly ordered, and any mixing of its elements on one kind of site, as in a solid solution, would usually lower the conductivity, and greatly if their masses differ widely.", "Wavevectors q are in the reciprocal axes of the conventional cell.", "The remaining notes are on the crystal's structure and ground state.", "r²SCAN puts Cu's and Ag's filled d levels too high, so such a compound's gap is typically 0.6 to 1.1 eV too narrow, and can close."], "caution": "Some of these results are doubtful; see the notes after them.", "values": {"conductivity_W_per_m_K": null}, "structure": {"cell": {"a": 5.67, "c": 9.837}, "sites": [["Ag", "2a", 0, 0, 0], ["Ag", "2c", 0, 0.5, 0.25], ["Be", "2b", 0, 0, 0.5], ["Ge", "2d", 0, 0.5, 0.75], ["S", "8g", 0.194, 0.2426, 0.6193]], "relaxed_in": "r²SCAN", "starting_structure": "a calculated one, made by putting other elements into a structure from the Materials Project or the Crystallography Open Database and relaxing it with the learned potential PET-OMat"}, "ground_state": {"method": "r²SCAN", "program": "dft", "energy_above_hull_meV_per_atom": 0, "magnetic_order": "none"}, "notes_on_the_results": {"notes": ["The conductivity isn't settled, since at 600 K the calculated widths of its phonons are on average 8.4% of their frequencies, and we trust this perturbation theory only up to 8%. The fitted force constants give no imaginary phonon.", "The solution itself came to 0.58 W/(m K), as a mean over directions. That and the figures below may be far off, and count as no values. In our tests, crystals that were too anharmonic mostly came out at 0.4 to 0.9 times their measured conductivities, but CuI at 4 times. The force constants were fitted to the forces in 178 randomly displaced supercells, with Born charges found by perturbation theory with r²SCAN.", "By direction, the solution came to 0.62 W/(m K) in the plane of a and b, and 0.51 along c.", "The heat capacity is 2.02 MJ/(m³ K). In displacements as large as classical thermal motion's, the cubic forces are 29% of the harmonic ones. The strongest bonds set that figure, which says little of a loosely held atom. Over all the modes, most of which carry little heat, the phonons' widths are on average 8.4% of their frequencies. Four-phonon collisions make 43% of the scattering of those that carry the heat.", "Half of the heat is carried by phonons below 36 cm⁻¹, and nine tenths below 139, in a spectrum that reaches 541 and whose widest gap runs from 404 to 471. Half is carried by free paths of over 4.5 nm, in modes that hold 1.0% of the heat capacity. Half is carried by phonons that are faster than 1.6 km/s, and half by those that live longer than 3.0 ps. These medians follow whichever modes still carry the heat, so more scattering can raise them.", "By frequency, in steps of 25 cm⁻¹ from zero, the shares of the heat are 28, 41, 13, 1, 4, 4, 0, 1, 3 and 1%, with 4% above 250. By branch, counted from the lowest at each wavevector, the first 6 carry 23, 27, 14, 5, 7 and 4%, and the other 18 together 19%.", "These are the 8 modes with the largest shares of the heat on this mesh of 1,210 wavevectors, each with its number of equivalent wavevectors, its frequency, speed and lifetime, and their joint share: branch 2 at q = (1/11, 0, 0), ×4, 14 cm⁻¹, 2.6 km/s, 31 ps, 7.8%; branch 3 at q = (1/11, 0, 0), ×4, 25 cm⁻¹, 4.5 km/s, 5.8 ps, 4.3%; branch 1 at q = (1/11, 0, 1/5), ×8, 15 cm⁻¹, 1.7 km/s, 16 ps, 3.8%; branch 3 at q = (0, 0, 1/5), ×2, 28 cm⁻¹, 3.7 km/s, 11 ps, 3.8%; branch 2 at q = (2/11, 0, 0), ×4, 27 cm⁻¹, 2.3 km/s, 15 ps, 2.3%; branch 1 at q = (1/11, 1/11, 1/5), ×8, 19 cm⁻¹, 1.8 km/s, 9.4 ps, 2.1%; branch 1 at q = (1/11, 0, 0), ×4, 11 cm⁻¹, 2.1 km/s, 9.4 ps, 1.6%; branch 2 at q = (1/11, 0, 1/5), ×8, 21 cm⁻¹, 2.2 km/s, 3.6 ps, 1.4%. The modes nearest Γ also stand for the longer waves that the mesh misses, so their shares, and those of the lowest frequencies, depend on the mesh. The four-phonon rates are sampled at random, so the lifetime and share of a mode that is scattered mostly that way can be far off.", "It would be 69% higher without four-phonon scattering, the same with one isotope of each element, and the same by relaxation times, which treat every collision as resisting the flow. Tunnelling between modes gives 36% of it, or 0.21 W/(m K), which is left out of the shares of the heat above. Tunnelling isn't calculated again for any figure in grains, with one isotope or without four-phonon scattering. Our own correction for the longest sound waves, which phono3py's mesh samples poorly, gives 8% of the conductivity. In grains of 100 nm, whose walls scatter every phonon, it is 0.54 W/(m K), or 93% as much.", "At 600 K its phonons are strongly damped. Heat then also shifts their frequencies, which is left out, and can change the value by a third or more.", "A separate calculation of its harmonic spectrum, by frozen waves, found no imaginary mode at its own wavevectors."]}, "run_times": {"this_property": ["Drawing of randomly displaced supercells: 1 s on 4 vCPUs (Intel Xeon).", "r²SCAN single point, 66 runs: from 7 s (40 atoms, 9 k-points) to 15 s (40 atoms, 12 k-points) on 16 vCPUs (AMD EPYC), summing to 9.9 min.", "r²SCAN single point, 116 runs: from 9 s (24 atoms, 12 k-points) to 34 s (40 atoms, 2×2×2 k-mesh) on 4 vCPUs (AMD EPYC), summing to 33 min.", "r²SCAN DFPT permittivity and Born charges with their ground state (8 atoms, 5×5×5 k-mesh, 5×5×5 k-mesh for the density and further k-points of its own for the field's response): 14 s on 16 vCPUs (AMD EPYC).", "phono3py and FourPhonon, phonon Boltzmann transport with three-phonon scattering and randomly sampled four-phonon processes, after a fit of force constants to given forces (8 atoms, 1,210 three-phonon q-points): 2.0 min on 16 vCPUs (Intel Xeon).", "Together these used 5.5 vCPU-hours."]}}